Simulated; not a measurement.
{"formula": "Nb2NiS5", "space_group": "Cmcm", "property": "one free layer's structure and bands, and the energy to peel it off the crystal", "method": {"name": "r²SCAN+rVV10", "program": "dft", "known_error": "In our tests its exfoliation energies lay within the wide scatter of measurements for three crystals and 35% under the one measurement for a fourth, and of gapless layers only graphene has been compared, whose work function it put 0.3 eV too low."}, "notes": ["The layer's values leave out spin–orbit coupling.", "The shortest contact between the crystal's layers is S–S.", "The layer was relaxed with about 14 Å of vacuum between its images, keeping its symmetry, and wasn't tested for distortions or unstable vibrations. Its cell is converged to about 0.3% by its stress, with any steps made between relaxations in fixed cells.", "The space group and the ground state are the bulk crystal's, as are the sizes of the errors in the later notes, though their warnings about the method hold for the layer too."], "caution": "The crystal's structure or ground state is in some doubt; see the notes after the results.", "values": {"exfoliation_energy_meV_per_Å2": 19.8, "exfoliation_energy_meV_per_atom": 64, "layer_band_gap_eV": 0.0, "layer_work_function_eV": 5.69, "layer_magnetic_order": "none", "layer_thickness_between_outermost_nuclei_Å": 3.95, "layer_strain_when_freed_percent": 0.0, "layer_spacing_in_the_crystal_Å": 6.07, "shortest_contact_between_layers_Å": 3.59}, "structure": {"free_layer": {"layer_group_in_its_standard_setting": "pmmn", "cell": {"a": 3.414, "b": 15.207, "gamma": 90.0}, "columns": ["element", "x", "y", "height_Å"], "atoms": [["Ni", 0.75, 0.25, -0.574], ["Ni", 0.25, 0.75, 0.574], ["Nb", 0.25, 0.1089, -0.298], ["Nb", 0.25, 0.3911, -0.298], ["Nb", 0.75, 0.6089, 0.298], ["Nb", 0.75, 0.8911, 0.298], ["S", 0.75, 0.1389, -1.974], ["S", 0.75, 0.3611, -1.974], ["S", 0.25, 0.5478, -1.264], ["S", 0.25, 0.9522, -1.264], ["S", 0.75, 0.75, -0.874], ["S", 0.25, 0.25, 0.874], ["S", 0.75, 0.0478, 1.264], ["S", 0.75, 0.4522, 1.264], ["S", 0.25, 0.6389, 1.974], ["S", 0.25, 0.8611, 1.974]], "relaxed_in": "r²SCAN+rVV10"}, "bulk_crystal": {"cell": {"a": 3.414, "b": 12.135, "c": 15.207}, "sites": [["Ni", "4c", 0, 0.2039, 0.25], ["Nb", "8f", 0, 0.274, 0.609], ["S", "4c", 0, 0.8231, 0.25], ["S", "8f", 0, 0.0883, 0.139], ["S", "8f", 0, 0.3547, 0.0474]], "relaxed_in": "r²SCAN+rVV10", "starting_structure": "a calculated one, made by putting other elements into a structure from the Materials Project or the Crystallography Open Database and relaxing it with the learned potential PET-OMat"}}, "ground_state": {"method": "r²SCAN+rVV10", "program": "dft", "energy_above_hull_meV_per_atom": 43, "magnetic_order": "none"}, "notes_on_the_results": {"notes": ["The layer's bands touch or nearly do, so in this method any gap is under 0.05 eV.", "The remaining notes are on the crystal's structure and ground state.", "The ground state's bands, in r²SCAN+rVV10, touch or overlap only slightly, and that functional can close a real gap."]}, "run_times": {"this_property": ["r²SCAN+rVV10 single point, 7 runs (16 atoms): from 17 s (64 k-points, cell with vacuum) to 49 s (704 k-points) on 16 vCPUs, summing to 4.1 min.", "r²SCAN+rVV10 single point, 2 runs (16 atoms, 64 k-points, spin-polarised, cell with vacuum): 84 s to 2.5 min each on 4 vCPUs (Intel Xeon).", "r²SCAN+rVV10 single point, 3 runs (16 atoms, 704 k-points): 4 s each on one H100 GPU, summing to 12 s.", "r²SCAN+rVV10 relaxation in a fixed cell, 2 runs (16 atoms, 64 k-points, cell with vacuum): 23 s (3 steps) and 26 s (5 steps) on 16 vCPUs.", "r²SCAN+rVV10 relaxation in a fixed cell (16 atoms, 64 k-points, cell with vacuum, 5 steps): 4 s on one H100 GPU.", "r²SCAN+rVV10 single point (16 atoms, 64 k-points, cell with vacuum): 16 s on 16 vCPUs (AMD EPYC).", "r²SCAN+rVV10 single point with band energies, 3 runs (16 atoms, 64 k-points, cell with vacuum): from 15 s (bands at 6 k-points) to 40 s (bands at 91 k-points) on 16 vCPUs (AMD EPYC), summing to 81 s.", "Together these used 2.0 vCPU-hours and 16 s of an H100."]}}